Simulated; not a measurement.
{"conductor": "NiAl (CsCl type)", "grain_boundary": "asymmetric 55.9° tilt boundary about [110], (-1 1 11)/(-7 7 5)", "series": ["Asymmetric tilt boundaries about [110] in NiAl (CsCl type)", "The asymmetric 55.9° tilt boundary about [110], (-1 1 11)/(-7 7 5) in cubic conductors"], "method_of_the_energies": "Plane-wave PAW DFT in our DFT code, at 0 K, without vibrations or spin–orbit coupling. The periodic cell has 374 atoms, and two boundaries about 24 Å apart, which an inversion makes alike. r²SCAN relaxed its atoms (to 0.015 eV/Å, on a coarser mesh, and without the program's test for saddles) and its third vector. The energies are single points on a mesh of 24 k-points in the whole zone, in a single layer along the normal, with a Gaussian smearing of 0.15 eV extrapolated to none, and with the search for lower electronic states on. Those in PBEsol and RPBE are on r²SCAN's structures, scaled evenly to each method's own bulk volume. The plane waves fade out smoothly around 480 eV in r²SCAN, 450 eV in PBEsol and 450 eV in RPBE. The boundary's energy is the excess over the perfect crystal, on the same k-points in the plane, so that much of their error cancels.", "method_of_the_resistance": "Landauer transmission at zero bias between two semi-infinite perfect crystals, from plane-wave PAW DFT in our DFT code, in r²SCAN, PBEsol and LAK (the meta-GGA of Lebeda, Aschebrock and Kümmel), all on one structure. The junction's potential comes from a slab of 420 atoms, with about 15 Å or more of each crystal, k-points that span 38 Å or more, a Gaussian smearing of 0.1 eV and no search for lower electronic states. Each crystal's potential comes from a bulk run of its own. The plane waves fade out smoothly around 480 eV in r²SCAN, 360 eV in PBEsol and 570 eV in LAK. The conductance per area, G, is averaged over the electrons' energies at 300 K, with the atoms at rest, and is summed over 74 inequivalent k-points in r²SCAN, on a fixed mesh of 24×6. With G₁ and G₂ the perfect crystals' ballistic conductances, the specific resistance is 1/G − (1/G₁ + 1/G₂)/2, a formula that takes the arriving electrons' directions to be randomised. 1 fΩ m² is 10⁻¹⁵ Ω m². The junction is one boundary of the periodic cell, cut midway to the next on each side, and not relaxed again. The program's second, refined self-consistent run was left out.", "structure_found_by": "Learned potentials only proposed the structures. 4 independent searches, and one more from their best, made 14,409 trials on the learned NEP89 and PET-MAD-XS, many with annealing, that varied the grains' slide and the boundary's number of atoms, and exchanged unlike atoms, at the crystal's own composition. The learned PET-MAD ranked the best, and another learned potential annealed the lowest again. r²SCAN relaxed 17 candidates, and this is the lowest that ended soundly, as the relaxation's mesh ranked them. No larger repeat was tried, and the search kept the boundary to a layer about 10 Å thick.", "tests": "These tests began from our usual meshes, which have a single layer of k-points along the normal. We tested one randomly drawn high-angle boundary in each of nine conductors, in r²SCAN. Grains about 1.7 times as thick changed the energy by at most 3%. Outside MoSi2, they changed the resistance by 4% in Cu and by under 2% in the rest. In six, 18 Å of each crystal in place of 11, and a finer sum over k-points, each changed the resistance by under 1%. MoSi2's changed by 7% with a longer slab and by 2% with a finer sum. Searches twice as long, from other seeds, changed the energy by at most 1.9% for eight boundaries in elemental metals and eight in compounds, but two of their resistances by 5 and 9%. For one boundary each in CoAl, RhAl, IrAl, NiSi and NiSi2, 22 Å of each crystal in place of 15 changed the resistance by at most 0.4%, though a crystal's potential had strayed by up to 0.5 eV. On 15 ordered grain boundaries in 11 conductors, 25 Å of each crystal in the slab changed the resistance by at most 0.5%. As a second code, SIESTA with TBtrans repeated 21 of our smaller general boundaries and faults in PBEsol, on the same structures and by the same formula. Of those, 9 had guests, and all were drawn at random. Our DFT code's whole resistance differed from SIESTA's by a median 0.9%, and by at most 19%.", "lab_check": "We found no usable measurement of the resistance of a boundary or fault in such a compound. On elemental metals' clean boundaries this method missed its lab check, as in earlier studies, since real polycrystals resisted up to several times as much. These energies haven't been compared with measurements.", "geometry": {"chosen": "As one of a series of tilts about [110], with unlike planes on the two sides.", "lower grain": {"plane": "(-1 1 11)", "along_x": "[-1 -1 0]"}, "upper grain": {"plane": "(-7 7 5)", "along_x": "[-1 -1 0]"}, "disorientation_deg": 55.9, "that_smallest_equivalent_rotation's_axis_from_the_boundary's_normal_deg": 90, "sigma": 41, "largest_strain_of_either_grain_in_the_plane_percent": 0.0, "r²SCAN_lattice_constants_A": [2.864, 2.864, 2.864]}, "doubts": ["Some of these results are doubtful; see the notes after them."], "energy_J_m2": {"r²SCAN": 1.08, "PBEsol": 1.0, "RPBE": 0.89}, "resistance": {"r²SCAN": {"specific_resistance_fOhm_m2": 0.769, "conductance_per_fOhm_m2": 0.5735, "perfect_crystal's_ballistic_conductance_per_fOhm_m2": {"lower grain": 0.984, "upper grain": 1.07}, "percent_of_channels_reflected": {"lower grain": 41.7, "upper grain": 46.5}, "percent_that_must_reflect_for_want_of_a_channel_at_the_same_wavevector_of_this_cell": {"lower grain": 10.0, "upper grain": 17.0}, "change_in_the_resistance_on_every_other_k_point_percent": 0.2}, "PBEsol": {"specific_resistance_fOhm_m2": 0.735, "conductance_per_fOhm_m2": 0.5871, "perfect_crystal's_ballistic_conductance_per_fOhm_m2": {"lower grain": 0.992, "upper grain": 1.08}, "percent_of_channels_reflected": {"lower grain": 40.8, "upper grain": 45.4}, "percent_that_must_reflect_for_want_of_a_channel_at_the_same_wavevector_of_this_cell": {"lower grain": 10.0, "upper grain": 17.0}, "change_in_the_resistance_on_every_other_k_point_percent": 0.0}, "LAK": {"specific_resistance_fOhm_m2": 0.823, "conductance_per_fOhm_m2": 0.555, "perfect_crystal's_ballistic_conductance_per_fOhm_m2": {"lower grain": 0.978, "upper grain": 1.07}, "percent_of_channels_reflected": {"lower grain": 43.3, "upper grain": 48.1}, "percent_that_must_reflect_for_want_of_a_channel_at_the_same_wavevector_of_this_cell": {"lower grain": 10.0, "upper grain": 18.0}, "change_in_the_resistance_on_every_other_k_point_percent": -0.4}}, "its_range_across_methods_as_percent_of_their_mean": 11.4, "resistivity_that_one_such_boundary_across_a_line_every_10_nm_would_add_uOhm_cm": {"r²SCAN": 7.69, "PBEsol": 7.35, "LAK": 8.23}, "resistance_over_that_of_a_wall_that_scatters_every_electron_at_random": {"r²SCAN": 0.79, "PBEsol": 0.76, "LAK": 0.84}, "copper_by_the_same_methods": {"of": "the same boundary", "specific_resistance_fOhm_m2": {"r²SCAN": 0.128, "PBEsol": 0.128, "LAK": 0.131}, "this_one's_over_that": {"r²SCAN": 6.0, "PBEsol": 5.7, "LAK": 6.3}}, "another_form_of_this_boundary": {"about": "In r²SCAN, the next form, as the relaxation's mesh ranked them.", "energy_J_m2": 1.11, "specific_resistance_fOhm_m2": 0.73}, "the_boundary": {"about": "In r²SCAN, against the perfect crystal with as many atoms. An atom is disturbed if its dozen or so nearest neighbours lie, as a root mean square, over 0.25 Å from their places on either side, where one of the wrong element counts as missing.", "repeat's_area_A2": 91.0, "excess_volume_A3_per_A2": 0.31, "disturbed_atoms_per_nm2": 41.8, "thickness_of_their_layer_A": 7.2, "change_in_pairs_within_2.67_A_per_nm2": {"Al–Al": 0.0, "Al–Ni": -35.2, "Ni–Ni": 12.1}, "shortest_distances_A": {"Al–Al": {"here": 2.69, "in_the_bulk": 2.86}, "Al–Ni": {"here": 2.26, "in_the_bulk": 2.48}, "Ni–Ni": {"here": 2.37, "in_the_bulk": 2.86}}, "roomiest_hole's_distance_to_its_atoms_A": {"here": 2.0, "in_the_bulk": 1.6}}, "structure": {"repeat_in_the_plane_A": [[4.05, 0.0, 0.0], [2.025, 22.4582, 0.0]], "lower_crystal": {"fills_the_heights_below_A": -0.065, "vectors_A": [[-4.05, 0.0, 0.0], [-2.025, -22.4582, 0.0], [-2.025, -2.0085, 0.2582]], "atoms_A": [["Ni", -1.012, -11.412, -1.42], ["Al", -3.037, -11.229, 0.0]]}, "atoms_between_A": [["Al", 3.038, 11.229, 0.0], ["Ni", 3.038, 21.45, 0.126], ["Al", 1.012, 9.224, 0.255], ["Ni", 5.063, 19.433, 0.38], ["Al", 3.037, 7.219, 0.512], ["Ni", 3.038, 17.428, 0.652], ["Al", 1.012, 5.217, 0.767], ["Ni", 5.063, 15.42, 0.909], ["Al", 3.037, 3.205, 1.025], ["Ni", 3.037, 13.413, 1.169], ["Al", 1.012, 1.188, 1.282], ["Ni", 5.063, 11.407, 1.417], ["Al", 5.063, 21.627, 1.543], ["Ni", 3.037, 9.405, 1.669], ["Al", 3.038, 19.618, 1.808], ["Ni", 1.012, 7.408, 1.933], ["Al", 5.063, 17.612, 2.071], ["Ni", 3.037, 5.399, 2.185], ["Al", 3.038, 15.604, 2.325], ["Ni", 1.012, 3.388, 2.439], ["Al", 5.062, 13.592, 2.584], ["Ni", 3.037, 1.367, 2.69], ["Al", 3.038, 11.585, 2.846], ["Ni", 3.037, 21.813, 2.954], ["Al", 1.012, 9.591, 3.106], ["Ni", 5.063, 19.805, 3.229], ["Al", 3.037, 7.59, 3.357], ["Ni", 3.038, 17.789, 3.498], ["Al", 1.012, 5.584, 3.601], ["Ni", 5.063, 15.773, 3.74], ["Al", 3.037, 3.567, 3.85], ["Ni", 3.037, 13.77, 3.994], ["Al", 1.012, 1.553, 4.104], ["Ni", 5.063, 11.779, 4.267], ["Al", 5.062, 21.998, 4.37], ["Ni", 3.037, 9.781, 4.537], ["Al", 3.038, 19.984, 4.641], ["Ni", 1.012, 7.772, 4.788], ["Al", 5.063, 17.968, 4.901], ["Ni", 3.037, 5.751, 5.02], ["Al", 3.038, 15.951, 5.163], ["Ni", 1.012, 3.744, 5.252], ["Al", 5.062, 13.955, 5.437], ["Ni", 3.037, 1.741, 5.512], ["Al", 3.037, 11.968, 5.708], ["Ni", 3.037, 22.199, 5.782], ["Al", 1.013, 9.972, 5.955], ["Ni", 5.063, 20.18, 6.066], ["Al", 3.037, 7.944, 6.189], ["Ni", 3.038, 18.121, 6.314], ["Al", 1.012, 5.92, 6.436], ["Ni", 5.063, 16.117, 6.586], ["Al", 3.037, 3.919, 6.693], ["Ni", 3.037, 14.159, 6.866], ["Al", 1.012, 1.941, 6.943], ["Ni", 5.062, 12.187, 7.161], ["Al", 5.063, 22.397, 7.185], ["Ni", 3.038, 10.148, 7.39], ["Al", 3.038, 20.339, 7.435], ["Ni", 1.012, 8.098, 7.594], ["Al", 5.063, 18.308, 7.7], ["Ni", 3.037, 6.085, 7.855], ["Al", 3.037, 16.308, 8.046], ["Ni", 1.012, 4.11, 8.125], ["Al", 5.062, 14.371, 8.352], ["Ni", 3.037, 2.131, 8.405], ["Al", 3.038, 12.379, 8.567], ["Ni", 1.013, 0.126, 8.587], ["Al", 1.013, 10.303, 8.763], ["Ni", 5.062, 20.56, 8.807], ["Al", 3.037, 8.26, 8.988], ["Ni", 3.037, 18.443, 9.084], ["Al", 1.012, 6.267, 9.299], ["Ni", 5.063, 16.541, 9.554], ["Al", 3.037, 4.309, 9.576], ["Al", 1.013, 2.297, 9.822], ["Ni", 3.038, 14.707, 9.891], ["Ni", 5.062, 12.502, 9.958], ["Al", 3.037, 0.282, 10.007], ["Ni", 3.038, 10.446, 10.153], ["Al", 3.038, 20.701, 10.189], ["Ni", 1.012, 8.399, 10.366], ["Al", 5.063, 18.776, 10.389], ["Ni", 3.037, 6.478, 10.777], ["Ni", 1.012, 4.595, 11.066], ["Ni", 3.038, 2.475, 11.208], ["Al", 5.063, 14.649, 11.211], ["Al", 3.038, 12.639, 11.353], ["Al", 3.038, 16.946, 11.361], ["Ni", 1.012, 0.323, 11.451], ["Ni", 5.063, 20.866, 11.526], ["Al", 1.013, 10.594, 11.551], ["Al", 3.037, 8.626, 11.732], ["Al", 3.037, 4.689, 12.391], ["Ni", 5.061, 18.323, 12.601], ["Al", 1.013, 6.757, 12.603], ["Al", 1.013, 2.564, 12.604], ["Ni", 5.063, 12.706, 12.688], ["Ni", 3.037, 14.768, 12.741], ["Al", 3.037, 0.633, 12.778], ["Al", 3.037, 19.705, 12.838], ["Ni", 3.038, 10.654, 12.868], ["Al", 5.063, 16.094, 13.501], ["Ni", 5.062, 20.809, 13.89], ["Ni", 3.037, 7.86, 13.904], ["Ni", 3.038, 2.925, 13.907], ["Ni", 1.013, 4.6, 13.973], ["Ni", 3.038, 17.396, 14.002], ["Al", 3.038, 12.685, 14.11], ["Al", 1.013, 9.313, 14.181], ["Al", 3.037, 22.121, 14.305], ["Ni", 5.063, 14.008, 14.761], ["Al", 5.064, 18.619, 14.904], ["Al", 3.039, 5.58, 14.934], ["Ni", 3.037, 0.8, 15.156], ["Ni", 3.038, 10.384, 15.247], ["Al", 3.038, 15.224, 15.29], ["Ni", 1.014, 6.974, 15.35], ["Al", 1.013, 2.277, 15.398], ["Ni", 3.039, 19.906, 15.445], ["Al", 5.063, 11.711, 15.727], ["Ni", 5.063, 16.431, 15.97], ["Al", 5.064, 21.152, 16.225], ["Al", 3.039, 8.172, 16.252], ["Ni", 3.038, 3.434, 16.275], ["Ni", 3.039, 12.984, 16.485], ["Al", 3.039, 17.711, 16.608], ["Al", 1.013, 4.77, 16.674], ["Ni", 1.014, 0.062, 16.784], ["Ni", 1.014, 9.474, 16.808], ["Al", 5.064, 14.263, 17.142], ["Ni", 5.064, 18.964, 17.292], ["Ni", 3.039, 5.986, 17.396], ["Al", 3.04, 1.306, 17.461], ["Al", 3.04, 10.766, 17.588], ["Ni", 3.04, 15.531, 17.796], ["Al", 3.04, 20.279, 17.934], ["Ni", 1.015, 2.606, 17.971], ["Al", 1.015, 7.282, 17.991], ["Ni", 5.065, 12.057, 18.237], ["Al", 5.065, 16.806, 18.433], ["Ni", 5.065, 21.583, 18.601], ["Al", 3.04, 3.854, 18.639], ["Ni", 3.04, 8.552, 18.67], ["Al", 3.041, 13.33, 18.914], ["Ni", 3.04, 18.09, 19.089], ["Al", 1.015, 0.4, 19.226], ["Ni", 1.015, 5.119, 19.228], ["Al", 1.015, 9.833, 19.331], ["Ni", 5.066, 14.62, 19.583], ["Al", 5.065, 19.377, 19.738], ["Al", 3.04, 6.389, 19.859], ["Ni", 3.041, 1.677, 19.861], ["Ni", 3.041, 11.122, 20.02], ["Al", 3.041, 15.9, 20.227], ["Ni", 3.041, 20.662, 20.39], ["Al", 1.016, 2.944, 20.451], ["Ni", 1.015, 7.65, 20.502], ["Al", 5.066, 12.403, 20.688], ["Ni", 5.066, 17.177, 20.884], ["Al", 5.066, 21.941, 21.039], ["Ni", 3.041, 4.208, 21.077], ["Al", 3.041, 8.927, 21.15], ["Ni", 3.041, 13.696, 21.342], ["Al", 3.041, 18.467, 21.532], ["Ni", 1.016, 0.765, 21.672], ["Al", 1.016, 5.48, 21.695], ["Ni", 1.016, 10.206, 21.807], ["Al", 5.066, 14.976, 22.02], ["Ni", 5.066, 19.744, 22.192], ["Al", 3.041, 2.033, 22.301], ["Ni", 3.041, 6.743, 22.33], ["Al", 3.041, 11.491, 22.474], ["Ni", 3.042, 16.266, 22.662], ["Al", 3.041, 21.033, 22.835], ["Ni", 1.016, 3.308, 22.906], ["Al", 1.016, 8.022, 22.965], ["Ni", 5.066, 12.772, 23.135], ["Al", 5.067, 17.549, 23.33], ["Ni", 5.066, 22.31, 23.492], ["Al", 3.041, 4.569, 23.541], ["Ni", 3.041, 9.294, 23.616], ["Al", 3.041, 14.06, 23.797], ["Ni", 3.042, 18.842, 23.979], ["Al", 1.017, 1.128, 24.12], ["Ni", 1.017, 5.842, 24.148], ["Al", 1.017, 10.577, 24.267], ["Ni", 5.067, 15.348, 24.455]], "upper_crystal": {"fills_the_heights_above_A": 24.519, "vectors_A": [[-4.05, 0.0, 0.0], [-2.025, -22.4582, 0.0], [0.0, 9.4945, 0.2582]], "atoms_A": [["Ni", -1.008, -7.11, 24.455], ["Al", -3.033, -5.832, 25.1]]}}, "notes_on_the_results": {"doubts": ["In r²SCAN another form, within 0.04 J/m² of this one, resists 5% less."]}, "run_times": ["r²SCAN relaxation of the bulk, in our DFT code (2 atoms): 6 s on 16 vCPUs (AMD EPYC).", "search for the boundary's low forms, on the learned potentials NEP89, PET-MAD-XS and PET-MAD, 5 runs: 11,474 to 11,531 s each on 32 vCPUs (AMD EPYC, Intel Xeon).", "anneals by molecular dynamics, and relaxations with a learned potential, and not DFT, 3 runs (374 to 388 atoms): 686 to 910 s each on one shared H100.", "r²SCAN relaxation of a form of the boundary, in our DFT code, 17 runs (368 to 388 atoms): 17 to 29 s each on one H100.", "r²SCAN single points of the grains' perfect crystals, in our DFT code, 2 runs (2 atoms): 10 to 13 s each on one H100.", "r²SCAN single point of the bicrystal, in our DFT code, 2 runs (374 to 384 atoms): 108 to 121 s each on one H100.", "PBEsol relaxation of the bulk, in our DFT code (2 atoms): 6 s on 16 vCPUs (AMD EPYC).", "PBEsol single point of the bicrystal, in our DFT code (374 atoms): 60 s on one H100.", "PBEsol single points of the grains' perfect crystals, in our DFT code (2 atoms): 12 s on one H100.", "RPBE relaxation of the bulk, in our DFT code (2 atoms): 6 s on 16 vCPUs (AMD EPYC).", "RPBE single point of the bicrystal, in our DFT code (374 atoms): 59 s on one H100.", "RPBE single points of the grains' perfect crystals, in our DFT code (2 atoms): 13 s on one H100.", "r²SCAN transmission in our DFT code, 2 runs (420 to 425 atoms): 314 to 315 s each on one H100.", "PBEsol transmission in our DFT code (420 atoms): 245 s on one H100.", "LAK transmission in our DFT code (420 atoms): 359 s on one H100."]}